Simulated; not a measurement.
{"formula": "HgCdO2", "space_group": "C2/m", "property": "point defect", "of": {"defect": "Hg on Cd's site"}, "method": {"name": "r²SCAN supercell at one k-point, searched from several starting structures in PBEsol, corrected for its size, and set against HSE06's band edges, with the energies of the states that are stable or nearly so from a larger supercell of 128 atoms", "program": "VASP 6.6.1, with our DFT code for the band edges and the permittivity, and pydefect 0.10.1 for the correction", "known_error": "This sort of defect wasn't checked systematically, but donors' levels deeper than 0.1 eV were 0.4 eV from measured ones on average, and anion vacancies' 0.6 eV, and localised holes were up to 0.8 eV too deep; formation energies were 0.5 eV off for Schottky and Frenkel pairs, nearly all in halides, and a like calculation of neutral oxygen vacancies was 0.8 eV off; those tests had no larger supercell."}, "notes": ["Charges from +2 to −2 were calculated, in a supercell of 64 atoms whose images lie 10.5 Å apart. There, at one mean-value k-point, away from Γ, VASP relaxed 24 defect structures with PBEsol, and then, with r²SCAN, the best at each charge that the defect held. A relaxation stops, often at its first step in the second functional, once it is predicted to gain under 4 meV more in the first or 8 meV in the second, and that gain is counted. One that runs out of steps may have up to 50 meV left. The size correction (after Kumagai and Oba) uses a static permittivity of 7.7 to 10.9 by axis.", "The remaining notes are on the crystal's structure and ground state.", "The gap of an oxide of Zn, Cd, In or tetravalent Sn in r²SCAN is often half the real one."], "caution": "Some of these results are doubtful; see the notes after them.", "values": {"host_band_gap_eV": 1.93, "stable_charges": [1, 0], "transition_levels": [{"charges": "+1/0", "above_valence_band_eV": 0.33, "below_conduction_band_eV": 1.61, "kind": "hole localised at the defect"}], "formation_energy_with_fermi_level_at_valence_band_top_eV": {"+1": 0.31, "0": 0.63}, "formation_energy_with_fermi_level_in_mid_gap_eV": 0.63, "growth_for_these_energies": {"chemical_potentials_from_elements_at_0_K_eV": {"Hg": 0.0, "Cd": -1.61}, "in_equilibrium_with": ["elemental Hg", "solid CdO from the Materials Project"]}, "unpaired_electrons": {"+1": 1, "0": 0}}, "structure": {"cell": {"a": 6.036, "b": 3.473, "c": 6.241, "beta": 99.71}, "sites": [["Hg", "2a", 0, 0, 0], ["Cd", "2d", 0, 0.5, 0.5], ["O", "4i", 0.1336, 0, 0.3123]], "relaxed_in": "r²SCAN", "starting_structure": "a calculated one from the Materials Project"}, "ground_state": {"method": "r²SCAN", "program": "our DFT code", "energy_above_hull_meV_per_atom": 0, "magnetic_order": "none"}, "notes_on_the_results": {"notes": ["The perfect crystal gains by a distortion that a defect or a carrier set off in another calculation, so it is probably unstable at 0 K, and these numbers are for the undistorted form.", "Aligned by the mean electrostatic potential, HSE06's valence-band top lies 0.70 eV below r²SCAN's, and its conduction-band bottom 0.30 eV above r²SCAN's, whose gap is 0.93 eV with the supercell's settings. These values leave out spin–orbit coupling, which widens the ground state's gap by 0.04 eV. Unless it is said below, a deep level stays put while those edges move, so its depth changes by that edge's shift.", "With r²SCAN, VASP also relaxed the states that are stable or nearly so in a larger supercell, of 128 atoms whose images lie 13.9 Å apart, and corrected them likewise. That changed their energies by +0.01 eV at +1 with the hole trapped and 0.00 eV at 0. The results include those changes, while the structures, the relaxation that follows a capture and any other state's energy are the first cell's. Counting from the valence-band top, the first cell alone gave (+1/0) at 0.33 eV.", "At the level (+1/0) the hole is localised on and around one Hg (one with 6 O neighbours). Its energy is taken from the orbital that it empties, in the distorted cell with that orbital filled, since r²SCAN would spread it out, and moves with the valence-band top from r²SCAN to HSE06.", "At a charge of 0, it has 6 O at 2.38 Å, where Cd had 6 O at 2.32 Å. At a charge of +1 the defect has the localised hole. 26% of its orbital is on one Hg, with 49% in all on four O nearby. The Hg's 6 bonds to O, of 2.38 Å, change by between −0.16 and +0.04 Å.", "By these energies the crystal can't form from O₂ at 1000 K and 1 bar (−1.10 eV for O), so the growth that needs the least of that gas is taken, whether or not it is the best.", "The following capture's numbers are only for information, and aren't settled, since the carrier is loosely trapped, and in GaN such a one's emission came out 0.8 eV too low. At a charge of +1 the defect can capture an electron from the conduction-band bottom, which frees 1.61 eV. The atoms then move, by 2.6 amu^½ Å in mass-weighted distance, and give 0.43 eV to phonons, so the emission peaks at 1.18 eV. Of that relaxation, 0.13 eV is the correction for the cell's size, mostly for the ions' polarisation beyond it. The motion and its forces are only those within the cell. By the forces that set off that motion, the phonons' mean energy is 48 meV, and so the Huang–Rhys factor is 9.0. That makes the band 0.34 eV wide at half its height in the cold, and 0.40 eV at 300 K. The two states' parabolas cross 0.80 eV up, which is the classical barrier to capture without light. Any error in HSE06's gap passes into these energies.", "With the Fermi level at the valence-band top, the formation energy is 1.68 eV at a charge of +2. By these runs that charge is never stable, and in a larger cell the defect may not keep it.", "In GaN, two holes that spread as far over their neighbours as this one still came out about 0.2 eV too deep in the larger supercell. An electron that might trap itself beside it wasn't sought. Only the nearest neighbours are listed, so longer bonds may be left out."]}, "run_times": {"this_property": ["Our DFT code, r²SCAN single point (4 atoms, 147 k-points): 7 s on 4 vCPUs (AMD EPYC).", "Our DFT code, HSE06 single point (4 atoms, 256 k-points): 23 s on 16 vCPUs (AMD EPYC).", "Our DFT code, r²SCAN single point with band energies (4 atoms, 288 k-points, bands at 4 k-points): 6 s on 4 vCPUs (AMD EPYC).", "Our DFT code, r²SCAN DFPT Γ-point phonons, permittivity and Born charges with their ground state (4 atoms, 324 k-points, further k-points of its own for the field's response): 33 s on 16 vCPUs (Intel Xeon).", "pydefect, finite-size charge corrections, 26 runs: 2 to 4 s each on 4 vCPUs (AMD EPYC), summing to 74 s.", "Its runs, timed or not, include those on the perfect crystal, and any on an element, but not those behind its hull of competing phases."]}}